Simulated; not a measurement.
{"formula": "Ba2SrTe3", "space_group": "P-3m1", "property": "orbital make-up of the electronic states", "method": {"name": "r²SCAN+rVV10, with Löwdin's projections of the states", "program": "our DFT code", "known_error": "In our tests on 61 crystals, our DFT code and VASP agreed within 0.05 eV on a centre and 1 point on a share nine times in ten, but another choice of orbitals often changes a share by 10 to 60% of itself, and typically moves a centre by 0.1 eV, or by 0.3 for an early metal's d and 0.7 for a metal's p."}, "notes": ["Our DFT code projects the states on free atoms' orbitals, made orthogonal by Löwdin's method, and our own script averages over energy, so counts and shares are approximate.", "A shell's centre is the mean energy of the middle 80% of its filled states, over all its element's atoms, and its marks are the means around their 10% and 90% points. Its count includes its share of the bonds, so a formally empty shell has one too.", "Energies are from the valence-band top, and states are counted down to −17 eV. A shell may have gaps between its marks, so its centre is a mean and needn't be a level. Weight in a distant band can pull a mark far out, and the centre too.", "The shares of the highest filled and the lowest empty state are means over any states that are degenerate with them. Those within 0.3 eV can differ, since a flatter band nearby can outweigh that state.", "The rest of the states lies in shells that aren't named, such as most elements' outer s, or in no orbital, as between the atoms. Most metals' empty p shells aren't projected on, so their neighbours' counts and shares take in part of that weight.", "The empty d shells of Ba and Sr are projected on for the shares, and not for the counts.", "The d shells of Ba and Sr are wide enough to take in part of the neighbours' states, so their weight in the filled states can be too high.", "These states are calculated without spin–orbit coupling, which would split Ba 5p and Te 5p.", "The remaining notes are on the crystal's structure and ground state.", "The gap in r²SCAN+rVV10 is typically 20 to 30% too narrow, by our tests.", "With spin–orbit coupling a gap in r²SCAN+rVV10 is usually too narrow, so it needn't be nearer the real one than the gap without."], "values": {"filled_shells": {"Ba 5p": {"electrons_per_atom": 6.0, "centre_eV": -12.59, "lower_mark_eV": -12.8, "upper_mark_eV": -12.2}, "Te 5s": {"electrons_per_atom": 1.8, "centre_eV": -9.44, "lower_mark_eV": -10.1, "upper_mark_eV": -9.2}, "Te 5p": {"electrons_per_atom": 5.4, "centre_eV": -1.08, "lower_mark_eV": -1.9, "upper_mark_eV": -0.5}}, "shares_within_0.3_eV_of_the_valence_band_top_percent": {"Te 5p": 91, "Ba 5d": 5, "Sr 4d": 2, "the rest": 2}, "shares_within_0.3_eV_of_the_conduction_band_bottom_percent": {"Ba 5d": 73, "Sr 4d": 21, "Te 5p": 3, "the rest": 3}, "shares_of_the_highest_filled_state_percent": {"Te 5p": 98, "the rest": 2}, "shares_of_the_lowest_empty_state_percent": {"Ba 5d": 75, "Sr 4d": 23, "the rest": 2}}, "structure": {"cell": {"a": 4.876, "c": 11.961}, "sites": [["Ba", "2d", "1/3", "2/3", 0.3277], ["Sr", "1a", 0, 0, 0], ["Te", "1b", 0, 0, 0.5], ["Te", "2d", "1/3", "2/3", 0.8446]], "relaxed_in": "r²SCAN+rVV10", "starting_structure": "a calculated one from the Open Quantum Materials Database"}, "ground_state": {"method": "r²SCAN+rVV10", "program": "our DFT code", "energy_above_hull_meV_per_atom": 6, "magnetic_order": "none"}, "notes_on_the_results": {"notes": ["The highest energy at which Ba 5p holds most of the states is −12.47 eV, and the next band begins 2.50 eV above that."]}, "run_times": {"this_property": ["Our DFT code, r²SCAN+rVV10 single point with density of states, 2 runs (6 atoms, 108 k-points, 845-point k-mesh for the density of states): 10 to 13 s each on 16 vCPUs (AMD EPYC).", "Of these, the runs added for the analysis of the shells (methods run: r²SCAN+rVV10) used 2.7 vCPU-minutes.", "Of these, the runs added for the analysis of the band edges (methods run: r²SCAN+rVV10) used 3.5 vCPU-minutes.", "A calculation may also rest on runs that weren't added for it."]}}